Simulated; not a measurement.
{"formula": "RbKIn2O2", "space_group": "Cm", "property": "electric field gradients and quadrupole couplings", "method": {"name": "r²SCAN", "program": "dft", "known_error": "In our tests on 74 crystals, 83 quadrupole couplings of various elements lay typically 10% from the measured ones, and within 25% four times in five, though small ones can be far off."}, "notes": ["The gradients are for atoms at rest. Vzz is the tensor's principal value of largest size. A coupling is the size of eQVzz/h, for the isotope's tabulated quadrupole moment Q (Stone, IAEA, INDC(NDS)-0833, 2021). A site's number counts its element's sites in the structure's order.", "Spin–orbit coupling is left out, which can move the gradients at and beside In. In our tests it moved some heavy elements' by next to nothing, and Bi's in Bi₂Se₃ by over half.", "The remaining notes are on the crystal's structure and ground state.", "The gap of an oxide of Zn, Cd, In or tetravalent Sn in r²SCAN is often half the real one."], "values": {"sites": {"Rb": {"Vzz_1e21_V_per_m2": -4.64, "asymmetry": 0.75, "isotope": "87Rb", "quadrupole_coupling_size_MHz": 15.0, "highest_NQR_line_MHz": 8.17}, "K": {"Vzz_1e21_V_per_m2": -1.6, "asymmetry": 0.3, "isotope": "39K", "quadrupole_coupling_size_MHz": 2.33, "highest_NQR_line_MHz": 1.18}, "In1": {"Vzz_1e21_V_per_m2": -20.8, "asymmetry": 0.3, "Vzz_axis": "at 37° to its shortest bond (to O)", "isotope": "115In", "quadrupole_coupling_size_MHz": 387, "highest_NQR_line_MHz": 64.1}, "In2": {"Vzz_1e21_V_per_m2": -20.1, "asymmetry": 0.37, "Vzz_axis": "at 39° to its shortest bond (to O)", "isotope": "115In", "quadrupole_coupling_size_MHz": 375, "highest_NQR_line_MHz": 61.8}, "O1": {"Vzz_1e21_V_per_m2": -2.7, "asymmetry": 0.01, "isotope": "17O", "quadrupole_coupling_size_MHz": 1.67, "highest_NQR_line_MHz": 0.501}, "O2": {"Vzz_1e21_V_per_m2": -2.22, "asymmetry": 0.24, "isotope": "17O", "quadrupole_coupling_size_MHz": 1.38, "highest_NQR_line_MHz": 0.408}}}, "structure": {"cell": {"a": 13.467, "b": 3.508, "c": 6.362, "beta": 106}, "sites": [["Rb", "2a", 0, 0, 0], ["K", "2a", 0.2371, 0, 0.6796], ["In", "2a", 0.4642, 0, 0.4867], ["In", "2a", 0.7648, 0, 0.1918], ["O", "2a", 0.365, 0, 0.1467], ["O", "2a", 0.8625, 0, 0.5353]], "relaxed_in": "r²SCAN", "starting_structure": "a calculated one from the Open Quantum Materials Database"}, "ground_state": {"method": "r²SCAN", "program": "dft", "energy_above_hull_meV_per_atom": 45, "magnetic_order": "none"}, "notes_on_the_results": {"notes": ["By Löwdin's projections, In1's p orbital along the axis of Vzz holds 0.72 electrons, and the two across it 0.37 each on average; In2's p orbital along the axis of Vzz holds 0.72 electrons, and the two across it 0.37 each on average. These counts move charge from anions to cations, so they compare only between sites with like neighbours, and to about 0.03 electron. In our tests such counts followed large changes of a gradient, but not always those of about 10%."]}, "run_times": {"this_property": ["r²SCAN single point with electric field gradients (6 atoms, 288 k-points): 18 s on 4 vCPUs (Intel Xeon).", "r²SCAN single point (6 atoms, 288 k-points): 39 s on 4 vCPUs (Intel Xeon).", "Together these used 3.8 vCPU-minutes."]}}